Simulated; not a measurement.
{"series": "Core levels of the products of the adsorption of the C2 hydrocarbons on Si(100)-(2×1), with one H on each dimer atom", "what_changes": "the order of the C–C bond", "about": "These values are gathered from the members' own records, and the series may have further members that aren't given here. A pair of members is compared in the methods that have both. The methods disagree on it if two put it in opposite orders, each by more than any stated margin, and it's otherwise too close to tell if one is within that margin. Signs are counted likewise. A percentage is null where the mean size is within the margin. Agreement between methods doesn't show that they're right.", "quantities": [{"quantity": "C 1s binding energy from the clean face's vacuum level, in eV", "methods_and_checks": ["Plane-wave PAW DFT in VASP 6.6.1, as the difference of total energies with and without a core hole, corrected on a surface for the hole's periodic images. Each functional takes the same structure, which r²SCAN+rVV10 in our DFT code relaxed, mostly from a learned potential's proposal. Each element's binding energies are tied to one measured line, so the functionals' agreement on their size shows little, and it's their changes between members that test them. The runs have a frozen core, and on our test molecules r²SCAN's 2p shifts of Al, Si, P and S were on average 6 to 7% larger than all-electron PySCF's, by up to 0.6 eV, and some metals' were off by as large a share or more. A small shift whose initial- and final-state parts nearly cancel can be off by a larger one. A member with unlike atoms of an element gives the sort that its note names. Unless the quantity names an element, that atom can be of another element from one member to the next, as the one that binds comes first. Outside metals each face has its own zero, its vacuum level, so a change of binding energy between faces includes that of their potentials, and spectra wouldn't show it as it stands. Members can differ in their site and coverage, and their own records have the known errors."], "members": [{"member": "C2H4", "note": "1s of C in C2H5, bonded to 2 H and C, and to Si of the surface", "r²SCAN": 288.77, "HSE06": 288.78, "PBEsol": 288.83}, {"member": "C2H2", "note": "1s of C in C2H2, bonded to H and C, and to Si of the surface; its own record has a doubt. Its energy was slow to settle, probably as electrons drifted into a level that the hole pulls down, so every functional's value may include some or all of that transfer.", "r²SCAN": 288.47, "HSE06": 288.54, "PBEsol": 288.54}], "agreement": {"margin": 0.1, "all methods": {"on_each_member's_sign": {"agree": 2, "disagree": 0}, "on_each_pair's_order": {"agree": 1, "disagree": 0}}, "HSE06 against r²SCAN": {"on_each_member's_sign": {"agree": 2, "disagree": 0}, "on_each_pair's_order": {"agree": 1, "disagree": 0}, "mean_difference": 0.04, "mean_absolute_difference_as_percent_of_the_mean_size": 0.0, "mean_absolute_difference_in_changes_between_members_as_percent_of_their_mean_size": 20.0}, "PBEsol against r²SCAN": {"on_each_member's_sign": {"agree": 2, "disagree": 0}, "on_each_pair's_order": {"agree": 1, "disagree": 0}, "mean_difference": 0.065, "mean_absolute_difference_as_percent_of_the_mean_size": 0.0, "mean_absolute_difference_in_changes_between_members_as_percent_of_their_mean_size": 3.3}}}, {"quantity": "shift of the named atom's line from the free molecule's, in eV", "methods_and_checks": ["Plane-wave PAW DFT in VASP 6.6.1, as the difference of total energies with and without a core hole, corrected on a surface for the hole's periodic images. Each functional takes the same structure, which r²SCAN+rVV10 in our DFT code relaxed, mostly from a learned potential's proposal. Each element's binding energies are tied to one measured line, so the functionals' agreement on their size shows little, and it's their changes between members that test them. The runs have a frozen core, and on our test molecules r²SCAN's 2p shifts of Al, Si, P and S were on average 6 to 7% larger than all-electron PySCF's, by up to 0.6 eV, and some metals' were off by as large a share or more. A small shift whose initial- and final-state parts nearly cancel can be off by a larger one. A member with unlike atoms of an element gives the sort that its note names. Unless the quantity names an element, that atom can be of another element from one member to the next, as the one that binds comes first. Outside metals each face has its own zero, its vacuum level, so a change of binding energy between faces includes that of their potentials, and spectra wouldn't show it as it stands. Members can differ in their site and coverage, and their own records have the known errors."], "members": [{"member": "C2H4", "note": "1s of C in C2H5, bonded to 2 H and C, and to Si of the surface; counted from free C2H4's C bonded to 2 H and C", "r²SCAN": -2.06, "HSE06": -2.07, "PBEsol": -2.1}, {"member": "C2H2", "note": "1s of C in C2H2, bonded to H and C, and to Si of the surface; counted from free C2H2's C bonded to H and C; its own record has a doubt. Its energy was slow to settle, probably as electrons drifted into a level that the hole pulls down, so every functional's value may include some or all of that transfer.", "r²SCAN": -2.89, "HSE06": -2.86, "PBEsol": -2.93}], "agreement": {"margin": 0.1, "all methods": {"on_each_member's_sign": {"agree": 2, "disagree": 0}, "on_each_pair's_order": {"agree": 1, "disagree": 0}}, "HSE06 against r²SCAN": {"on_each_member's_sign": {"agree": 2, "disagree": 0}, "on_each_pair's_order": {"agree": 1, "disagree": 0}, "mean_difference": 0.01, "mean_absolute_difference_as_percent_of_the_mean_size": 0.8, "mean_absolute_difference_in_changes_between_members_as_percent_of_their_mean_size": 4.8}, "PBEsol against r²SCAN": {"on_each_member's_sign": {"agree": 2, "disagree": 0}, "on_each_pair's_order": {"agree": 1, "disagree": 0}, "mean_difference": -0.04, "mean_absolute_difference_as_percent_of_the_mean_size": 1.6, "mean_absolute_difference_in_changes_between_members_as_percent_of_their_mean_size": 0.0}}}, {"quantity": "shift from the substrate's own line, of a surface atom that the species has changed, in eV", "methods_and_checks": ["Plane-wave PAW DFT in VASP 6.6.1, as the difference of total energies with and without a core hole, corrected on a surface for the hole's periodic images. Each functional takes the same structure, which r²SCAN+rVV10 in our DFT code relaxed, mostly from a learned potential's proposal. Each element's binding energies are tied to one measured line, so the functionals' agreement on their size shows little, and it's their changes between members that test them. The runs have a frozen core, and on our test molecules r²SCAN's 2p shifts of Al, Si, P and S were on average 6 to 7% larger than all-electron PySCF's, by up to 0.6 eV, and some metals' were off by as large a share or more. A small shift whose initial- and final-state parts nearly cancel can be off by a larger one. A member with unlike atoms of an element gives the sort that its note names. Unless the quantity names an element, that atom can be of another element from one member to the next, as the one that binds comes first. Outside metals each face has its own zero, its vacuum level, so a change of binding energy between faces includes that of their potentials, and spectra wouldn't show it as it stands. Members can differ in their site and coverage, and their own records have the known errors."], "members": [{"member": "C2H4", "note": "2p3/2 of surface Si bonded to 3 Si, and to C of the species", "r²SCAN": 0.19, "HSE06": 0.19, "PBEsol": 0.17}, {"member": "C2H2", "note": "2p3/2 of surface Si bonded to H and 2 Si, and to C of the species", "r²SCAN": 0.47, "HSE06": 0.45, "PBEsol": 0.37}], "agreement": {"margin": 0.1, "all methods": {"on_each_member's_sign": {"agree": 2, "disagree": 0}, "on_each_pair's_order": {"agree": 1, "disagree": 0}}, "HSE06 against r²SCAN": {"on_each_member's_sign": {"agree": 2, "disagree": 0}, "on_each_pair's_order": {"agree": 1, "disagree": 0}, "mean_difference": -0.01, "mean_absolute_difference_as_percent_of_the_mean_size": 3.0, "mean_absolute_difference_in_changes_between_members_as_percent_of_their_mean_size": 7.1}, "PBEsol against r²SCAN": {"on_each_member's_sign": {"agree": 2, "disagree": 0}, "on_each_pair's_order": {"agree": 1, "disagree": 0}, "mean_difference": -0.06, "mean_absolute_difference_as_percent_of_the_mean_size": 18.2, "mean_absolute_difference_in_changes_between_members_as_percent_of_their_mean_size": 28.6}}}]}